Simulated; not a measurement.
{"formula": "MgTi2O5", "space_group": "Cmcm", "property": "the elastic constants, and the bulk, shear and Young's moduli, in a hybrid", "method": {"name": "small strains in a hybrid, starting from the crystal as relaxed in r²SCAN0", "program": "dft", "run_in": "r²SCAN0", "as_run": ["The DFT code strained the relaxed crystal in r²SCAN0. Its stresses are corrected for a coarse k-mesh by runs of r²SCAN."], "in_general": "The crystal is strained slightly along each independent direction, in the hybrid that relaxed it and its own magnetic order. Each cell's atoms are relaxed on a coarse k-mesh, and r²SCAN's change of stress on a fine one corrects for that, except in a magnetic or correlated insulator, or where a strain nearly closes r²SCAN's gap. The moduli are Hill's means at 0 K. The DFT code relaxes the crystal and each strained cell's atoms, and gives the stresses. Our own scripts combine them and fit the constants.", "caveats": ["Real samples have Mg and Ti partly exchanged. This is the fully ordered structure."]}, "notes": ["The DFT code strained the relaxed crystal in r²SCAN0. Its stresses are corrected for a coarse k-mesh by runs of r²SCAN."], "values": {"bulk_modulus_in_GPa": 193, "shear_modulus_in_GPa": 87, "Young's_modulus_in_GPa": 226}, "structure": {"cell": {"a": 3.704, "b": 9.659, "c": 9.948}, "sites": [["Mg", "4c", 0, 0.1953, 0.25], ["Ti", "8f", 0, 0.1329, 0.5671], ["O", "4c", 0, 0.7837, 0.25], ["O", "8f", 0, 0.0462, 0.1124], ["O", "8f", 0, 0.3134, 0.062]], "relaxed_in": "r²SCAN0", "starting_structure": "a calculated one from the Materials Project"}, "notes_on_the_results": {"notes": ["Elastic constants in GPa (atoms relaxed under strains of about 1%, x along a and y in the plane of a and b): C₁₁ = 358, C₁₂ = 168, C₁₃ = 121, C₂₂ = 322, C₂₃ = 101, C₃₃ = 293, C₄₄ = 90.0, C₅₅ = 99.3, C₆₆ = 59.8.", "A polycrystal, by Hill's mean: bulk modulus 193 GPa, shear modulus 86.7 GPa, Young's modulus 226 GPa, Poisson's ratio 0.30.", "Held at the hybrid's lattice and not its own, and with its atoms relaxed, r²SCAN gives a bulk modulus of 193 GPa and a shear modulus of 80.3 GPa."]}, "run_times": {"this_calculation": ["r²SCAN relaxation in a fixed cell for the elastic constants, 7 runs (16 atoms, 108 k-points): from 16 s (6 steps) to 47 s (5 steps) on 16 vCPUs, summing to 3.1 min.", "r²SCAN0 relaxation in a fixed cell for the elastic constants, 6 runs (16 atoms, 24 k-points): from 1.8 min to 3.9 min (both of those: 5 steps) on 16 vCPUs, summing to 16 min.", "r²SCAN single point for the elastic constants, 12 runs (16 atoms): from 3 s (24 k-points) to 18 s (108 k-points) on 4 vCPUs (AMD EPYC), summing to 2.0 min.", "Together these used 5.3 vCPU-hours."]}}